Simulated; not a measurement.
{"subject": "4H-SiC with V on 6.25% of the Si sites (3.0×10²¹ cm⁻³)", "series": ["Dopants on 6.25% of the Si sites of 4H-SiC (3.0×10²¹ cm⁻³)", "V on Si in 4H-SiC"], "host": {"name": "4H-SiC", "space_group": "P6_3mc", "conventional_vectors_ang": {"a": [1.539, -2.665, 0.0], "b": [-3.078, 0.0, 0.0], "c": [0.0, 0.0, -10.077]}, "about": "Its lattice was relaxed beforehand in our DFT code, with r²SCAN.", "conduction_edge_at": "M", "valence_edge_at": "Γ"}, "cell": {"about": "One neutral dopant in a periodic cell with the undoped lattice, so the dopants form an ordered array, all of them substitutional, with no pairs, clusters or compensating defects. It doesn't show whether so much can be dissolved, or how much of it would be active in a real sample. In particular, one neutral dopant can't form a negative DX centre by taking another's electron.", "formula": "Si15C16V", "nearest_dopants_apart_ang": 6.2, "vectors_ang": [[6.156, 0.0, 0.0], [-3.078, 5.331, 0.0], [0.0, 0.0, 10.077]]}, "structure": {"method": "r²SCAN in VASP 6.6.1 (our patched build), on a k-mesh of 4×4×4, shifted off Γ, with our own optimiser. PBEsol first relaxed 12 starts with no symmetry in a cell of 72 atoms: the dopant on each of the 2 distinct sites, and on the best one or two, with its neighbours moved out or in, with a bond broken in either of two ways, and shaken. r²SCAN then relaxed the lowest few there, each with the symmetry that it nearly had, and the best once more with no symmetry and a bond stretched. The lowest, and up to three others that might be lower at this concentration, were then relaxed in this cell. A form with less symmetry is taken only if it's lower by about 0.03 eV. In r²SCAN, a dopant whose valence differs from the replaced atom's began with a moment, and unless one is given lost it, or was lower without it. A hybrid's own relaxation, which wasn't run, might trap a carrier that this leaves free.", "site": "Si 2a, beside 4 C (quasi-cubic)", "point_group": "3m", "keeps_the_site's_symmetry": true, "dopant's_move_ang": 0.03, "bonds_ang": ["C 1.946", "C 1.946", "C 1.946", "C 1.983"], "moment_bohr_magnetons": 1.0, "the_replaced_atom's_bonds_ang": ["C 1.883", "C 1.883", "C 1.883", "C 1.889"], "atoms_near_the_dopant_ang": ["V 0.000 0.000 0.000", "C 0.000 -1.842 -0.629", "C -1.595 0.921 -0.629", "C 1.595 0.921 -0.629", "C 0.000 0.000 1.983", "Si 0.000 -1.788 -2.502", "Si -1.549 0.894 -2.502", "Si 1.549 0.894 -2.502"]}, "lattice_strain": {"method": "r²SCAN in VASP 6.6.1 (our patched build): the doped cell's stress, less the undoped cell's and corrected for the plane waves' cutoff and the forces left on its atoms, over the host's stiffness. This is the strain that would free the cell, to first order, averaged over the dopant's orientations. It includes the free carriers' own effect. The bands below are at the undoped lattice, and the gap's further change is the undoped host's under this strain, in r²SCAN.", "known_error": "Against measured lattices, for 17 dopants in Si, Ge, diamond, GaAs, GaSb and two oxides, the median error in the strain over the dopants' density was 0.25 Å³, or 9%, with every sign right, which passed our check. In those oxides, Nb's in SrTiO₃ was 1% too large, and Sn's in In₂O₃ 37% too small. It has no layered host.", "mean_linear_strain_percent": 0.387, "by_axis_percent": {"across c": 0.412, "along c": 0.336}, "linear_strain_over_the_dopants'_density_ang3": 1.28, "gap's_further_change_eV": -0.001}, "bands": {"method": "Each method is a self-consistent run in VASP 6.6.1 (our patched build) on the structure above, with a Gaussian smearing of 0.08 eV and no spin–orbit coupling. Our own script unfolds its orbitals by projecting them on the host's Bloch states. A doped cell's band edge is where most of the weight of the host's edge state has gone, so the dopant's own states may lie in the gap beyond it. Where the dopant splits degenerate states, an edge or valley is the mean of those that fold onto one k-point of the cell. Changes are from the same cell with no dopant, and an edge's own shift is against the mean potential at the cores of the host's atoms beyond the dopant's neighbours. A share on an atom is that of the weight within all the atoms' spheres. Carriers count as free where over half of their orbital (or 35%, if that gives a whole number of them) lies on the host's few states nearest the edge, or nearly all on its nearest dozen, and the edge itself holds some. Two filled orbitals that share one such state evenly count as one. The plane waves reach 430 eV, with the PAW files C_GW, Si_GW and V_sv. The array folds host states near the conduction edge onto each other, and the dopant's self-consistent potential mixes them. The scattering potential is the root-mean-square matrix element between those that first become nearly level, about 0.00 eV from the edge and 1.18 Å⁻¹ apart, times the cell's volume. Where a second band is nearly level at the same wavevector, the mean includes the element with it too, which may be zero by symmetry. In the Born approximation the rate of scattering between them goes as its square. It isn't a mobility, and says nothing of scattering between other states. It's left out where the dopant mixes them strongly with further levels. Levels are from the doped cell's valence edge, and their ranges are over the k-points that were run. The dopant's own are the states with over a quarter of their weight on it, within the energies that were looked at.", "known_error": "Which of a dopant's carriers are bound, and its own levels, weren't checked against measurements, and one dopant in a cell can't be a mixture of charge states. Mo on 6.25% of In₂O₃'s In sites has no free electrons here in HSE06, though measured Mo-doped films have 2 to 5×10²⁰ cm⁻³. In our tests on F in ZnO and Al in Si, a cutoff of 620 eV with finer grids moved the meta-GGAs' change of gap, Fermi level and mass by at most 1%. For Al in 54 atoms of Si, a finer k-mesh moved HSE06's by 3%, 1% and under 1%. The array's shape matters. For 147 dopants in two shapes of cell, scaled to one concentration, r²SCAN's change of gap differed by a median of 0.012 eV (28% of it), and for one in ten by over 0.04 eV, or more than its own size. ", "HSE06, a screened hybrid": {"k_mesh": "3×3×3, through Γ", "spin": "It was started with a moment, and the array's moments are all parallel. An edge's level is the two spins' mean.", "outcome": "It gives no free carriers to the host's bands. The Fermi level lies in a partly filled band of the dopant's own making.", "moment_bohr_magnetons": {"cell": 1.0, "in_the_dopant's_sphere": 1.04, "in_its_neighbours'": -0.15}, "undoped_gap_eV": 3.137, "gap_change_eV": 0.112, "conduction_edge": {"shift_eV": -0.034, "weight_kept_percent": 86, "on_the_dopant_percent": 18.0, "split_in_the_majority_spin_between": [{"shift_eV": -0.155, "weight_percent": 50}, {"shift_eV": 0.072, "weight_percent": 32}], "minority_spin_over_majority_eV": 0.012}, "valence_edge": {"shift_eV": -0.146, "weight_kept_percent": 83, "on_the_dopant_percent": 1.1, "minority_spin_over_majority_eV": 0.0}, "scattering_potential_for_electrons_eV_ang3": 21.0, "impurity_bands_in_the_gap": [{"spin": "majority", "mean_eV": 1.52, "range_eV": [1.43, 1.63], "filled_percent": 89, "on_the_dopant_percent": 83, "on_its_neighbours_percent": 4, "can_hold_electrons": 1}, {"spin": "majority", "mean_eV": 1.89, "range_eV": [1.45, 1.99], "filled_percent": 11, "on_the_dopant_percent": 80, "on_its_neighbours_percent": 7, "can_hold_electrons": 1}], "dopant's_own_levels": [{"shell": "d", "lies": "in the gap", "spin": "majority", "mean_eV": 1.51, "range_eV": [1.45, 1.63], "filled_percent": 90, "on_the_dopant_percent": 82}, {"shell": "d", "lies": "in the gap", "spin": "majority", "mean_eV": 1.94, "range_eV": [1.91, 1.99], "filled_percent": 0, "on_the_dopant_percent": 80}, {"shell": "d", "lies": "in the conduction band", "spin": "majority", "mean_eV": 3.29, "range_eV": [3.03, 3.35], "filled_percent": 0, "on_the_dopant_percent": 61}, {"shell": "d", "lies": "in the conduction band", "spin": "majority", "mean_eV": 3.88, "range_eV": [3.74, 4.01], "filled_percent": 0, "on_the_dopant_percent": 56}, {"shell": "d", "lies": "in the conduction band", "spin": "minority", "mean_eV": 4.35, "range_eV": [3.21, 6.04], "filled_percent": 0, "on_the_dopant_percent": 58}], "energies_looked_at_eV": [-1.2, 6.7]}, "r²SCAN, a meta-GGA": {"k_mesh": "6×6×6, shifted off Γ", "spin": "It was started with a moment, and the array's moments are all parallel. An edge's level is the two spins' mean.", "outcome": "It gives no free carriers to the host's bands. The Fermi level lies in a partly filled band of the dopant's own making.", "moment_bohr_magnetons": {"cell": 1.0, "in_the_dopant's_sphere": 0.97, "in_its_neighbours'": -0.11}, "undoped_gap_eV": 2.605, "gap_change_eV": 0.099, "conduction_edge": {"shift_eV": -0.044, "weight_kept_percent": 80, "on_the_dopant_percent": 22.0, "split_in_the_minority_spin_between": [{"shift_eV": -0.079, "weight_percent": 76}, {"shift_eV": 0.323, "weight_percent": 8}], "minority_spin_over_majority_eV": -0.013}, "valence_edge": {"shift_eV": -0.142, "weight_kept_percent": 83, "on_the_dopant_percent": 1.1, "minority_spin_over_majority_eV": 0.003}, "impurity_bands_in_the_gap": [{"spin": "majority", "mean_eV": 1.44, "range_eV": [1.37, 1.56], "filled_percent": 89, "on_the_dopant_percent": 84, "on_its_neighbours_percent": 3, "can_hold_electrons": 1}, {"spin": "majority", "mean_eV": 1.73, "range_eV": [1.39, 1.9], "filled_percent": 11, "on_the_dopant_percent": 82, "on_its_neighbours_percent": 6, "can_hold_electrons": 1}], "dopant's_own_levels": [{"shell": "d", "lies": "in the gap", "spin": "majority", "mean_eV": 1.58, "range_eV": [1.37, 1.9], "filled_percent": 50, "on_the_dopant_percent": 83}, {"shell": "d", "lies": "in the conduction band", "spin": "majority", "mean_eV": 3.06, "range_eV": [2.43, 3.55], "filled_percent": 0, "on_the_dopant_percent": 61}, {"shell": "d", "lies": "in the conduction band", "spin": "minority", "mean_eV": 3.44, "range_eV": [2.61, 5.59], "filled_percent": 0, "on_the_dopant_percent": 65}, {"shell": "d", "lies": "in the conduction band", "spin": "majority", "mean_eV": 4.63, "range_eV": [3.84, 5.43], "filled_percent": 0, "on_the_dopant_percent": 32}], "energies_looked_at_eV": [-1.2, 6.2]}, "TASK, a meta-GGA made for band gaps": {"k_mesh": "6×6×6, shifted off Γ", "spin": "It was started with a moment, and the array's moments are all parallel. An edge's level is the two spins' mean.", "outcome": "It gives no free carriers to the host's bands. The Fermi level lies in a partly filled band of the dopant's own making.", "moment_bohr_magnetons": {"cell": 1.0, "in_the_dopant's_sphere": 1.11, "in_its_neighbours'": -0.2}, "undoped_gap_eV": 2.955, "gap_change_eV": 0.095, "conduction_edge": {"shift_eV": -0.051, "weight_kept_percent": 82, "on_the_dopant_percent": 21.0, "split_in_the_majority_spin_between": [{"shift_eV": -0.272, "weight_percent": 18}, {"shift_eV": -0.213, "weight_percent": 30}, {"shift_eV": 0.102, "weight_percent": 29}, {"shift_eV": 1.168, "weight_percent": 8}], "minority_spin_over_majority_eV": 0.033}, "valence_edge": {"shift_eV": -0.147, "weight_kept_percent": 83, "on_the_dopant_percent": 1.1, "split_in_the_majority_spin_between": [{"shift_eV": -1.586, "weight_percent": 7}, {"shift_eV": -0.146, "weight_percent": 83}], "minority_spin_over_majority_eV": -0.001}, "impurity_bands_in_the_gap": [{"spin": "majority", "mean_eV": 1.56, "range_eV": [1.49, 1.67], "filled_percent": 90, "on_the_dopant_percent": 85, "on_its_neighbours_percent": 3, "can_hold_electrons": 1}, {"spin": "majority", "mean_eV": 1.86, "range_eV": [1.53, 2.03], "filled_percent": 10, "on_the_dopant_percent": 83, "on_its_neighbours_percent": 6, "can_hold_electrons": 1}, {"spin": "majority", "mean_eV": 2.89, "range_eV": [2.59, 3.03], "filled_percent": 0, "on_the_dopant_percent": 66, "on_its_neighbours_percent": 10, "can_hold_electrons": 1}], "dopant's_own_levels": [{"shell": "d", "lies": "in the gap", "spin": "majority", "mean_eV": 1.71, "range_eV": [1.49, 2.03], "filled_percent": 50, "on_the_dopant_percent": 84}, {"shell": "d", "lies": "in the conduction band", "spin": "majority", "mean_eV": 3.24, "range_eV": [2.59, 3.67], "filled_percent": 0, "on_the_dopant_percent": 63}, {"shell": "d", "lies": "in the conduction band", "spin": "minority", "mean_eV": 3.92, "range_eV": [3.0, 6.15], "filled_percent": 0, "on_the_dopant_percent": 66}, {"shell": "d", "lies": "in the conduction band", "spin": "majority", "mean_eV": 5.09, "range_eV": [4.26, 5.87], "filled_percent": 0, "on_the_dopant_percent": 33}], "energies_looked_at_eV": [-1.1, 6.6]}, "LAK, a meta-GGA made for gaps and bonding": {"k_mesh": "6×6×6, shifted off Γ", "spin": "It was started with a moment, and the array's moments are all parallel. An edge's level is the two spins' mean.", "outcome": "It gives no free carriers to the host's bands. The Fermi level lies in a partly filled band of the dopant's own making.", "moment_bohr_magnetons": {"cell": 1.0, "in_the_dopant's_sphere": 0.99, "in_its_neighbours'": -0.12}, "undoped_gap_eV": 3.008, "gap_change_eV": 0.061, "conduction_edge": {"shift_eV": -0.084, "weight_kept_percent": 75, "on_the_dopant_percent": 28.0, "split_in_the_minority_spin_between": [{"shift_eV": -0.167, "weight_percent": 19}, {"shift_eV": -0.112, "weight_percent": 51}, {"shift_eV": 0.25, "weight_percent": 12}], "minority_spin_over_majority_eV": -0.016}, "valence_edge": {"shift_eV": -0.145, "weight_kept_percent": 84, "on_the_dopant_percent": 1.1, "minority_spin_over_majority_eV": 0.002}, "impurity_bands_in_the_gap": [{"spin": "majority", "mean_eV": 1.57, "range_eV": [1.5, 1.68], "filled_percent": 89, "on_the_dopant_percent": 85, "on_its_neighbours_percent": 3, "can_hold_electrons": 1}, {"spin": "majority", "mean_eV": 1.85, "range_eV": [1.52, 2.01], "filled_percent": 11, "on_the_dopant_percent": 83, "on_its_neighbours_percent": 5, "can_hold_electrons": 1}, {"spin": "majority", "mean_eV": 2.97, "range_eV": [2.74, 3.1], "filled_percent": 0, "on_the_dopant_percent": 65, "on_its_neighbours_percent": 10, "can_hold_electrons": 1}], "dopant's_own_levels": [{"shell": "d", "lies": "in the gap", "spin": "majority", "mean_eV": 1.71, "range_eV": [1.5, 2.01], "filled_percent": 50, "on_the_dopant_percent": 84}, {"shell": "d", "lies": "in the conduction band", "spin": "majority", "mean_eV": 3.31, "range_eV": [2.74, 3.78], "filled_percent": 0, "on_the_dopant_percent": 62}, {"shell": "d", "lies": "in the conduction band", "spin": "minority", "mean_eV": 3.72, "range_eV": [2.94, 5.95], "filled_percent": 0, "on_the_dopant_percent": 67}, {"shell": "d", "lies": "in the conduction band", "spin": "majority", "mean_eV": 4.99, "range_eV": [4.19, 5.77], "filled_percent": 0, "on_the_dopant_percent": 31}], "energies_looked_at_eV": [-1.2, 6.6]}, "agreement": "The methods agree on the number of free carriers. At the undoped lattice the gap widens in HSE06, r²SCAN, TASK and LAK."}, "run_times": ["PBEsol relaxation of a doped cell in VASP, 12 runs (72 atoms): 474 to 917 s each on 8 vCPUs (AMD EPYC, Intel Xeon).", "r²SCAN relaxation of a doped cell in VASP, 6 runs (72 atoms): 378 to 2,975 s each on 32 vCPUs (AMD EPYC, Intel Xeon).", "r²SCAN relaxation of a doped cell in VASP, 2 runs (32 atoms): 389 to 656 s each on 16 vCPUs (AMD EPYC, Intel Xeon).", "r²SCAN stress of the doped cell in VASP (32 atoms): 656 s on 16 vCPUs (AMD EPYC).", "r²SCAN stress of the undoped cell in VASP (32 atoms): 356 s on 8 vCPUs (AMD EPYC).", "r²SCAN bands of the doped cell in VASP (32 atoms): 381 s on 16 vCPUs (Intel Xeon).", "r²SCAN bands of the undoped cell in VASP (32 atoms): 197 s on 16 vCPUs (AMD EPYC).", "TASK bands of the doped cell in VASP (32 atoms): 867 s on 16 vCPUs (AMD EPYC).", "TASK bands of the undoped cell in VASP (32 atoms): 255 s on 16 vCPUs (AMD EPYC).", "LAK bands of the doped cell in VASP (32 atoms): 603 s on 16 vCPUs (AMD EPYC).", "LAK bands of the undoped cell in VASP (32 atoms): 255 s on 16 vCPUs (AMD EPYC).", "HSE06 bands of the doped cell in VASP (32 atoms): 1,698 s on 32 vCPUs (Intel Xeon).", "HSE06 bands of the undoped cell in VASP (32 atoms): 1,070 s on 32 vCPUs (Intel Xeon)."]}